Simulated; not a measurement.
{"formula": "KLiTe", "space_group": "P4/nmm", "property": "barrier to an ion's migration", "of": {"ion": "Li", "charge": 1, "mechanism": "vacancy", "path": "the easiest"}, "method": {"name": "HSE06 in a supercell, on paths from nudged elastic bands in the learned potential PET-MAD", "program": "The DFT code, with UPET 0.3.1 and ASE 3.30 for the paths", "known_error": "In our tests on 21 barriers of charged defects in insulators, nearly all of them vacancies, HSE06 missed the measured one by 0.16 eV on average and was too low in 17, where r²SCAN missed by 0.13 eV."}, "notes": ["The barrier is the least energy, above the lowest form of one isolated vacancy, at which the hops that were found join into an endless path. The energy to make the vacancy, its binding to other defects, and zero-point motion are left out.", "The supercell has 48 atoms and repeats every 12.3 Å, with the crystal's lattice held. The vacancy is made by removing Li⁺, against a uniform background charge, so no polaron goes with it. The lattice is r²SCAN+rVV10's, and HSE06's own could give another barrier. Nothing is added to HSE06 for the dispersion forces that the ground state's method has. The potential has no notion of charge, so its own energies may be those of another charge.", "The potential's own figures, the neighbours at the saddle and the size corrections come from structures that the learned potential PET-MAD relaxed and DFT didn't. The potential was trained on r²SCAN, and has no notion of charge.", "Each energy has its own size correction, for the strain between the defect and its periodic copies, which the potential finds in a cell of 288 atoms.", "HSE06 samples the supercell's whole zone with one special k-point.", "The search follows a limited number of forms and hops, and can miss a lower path.", "Fixed settings of the search for hops, unless a run says otherwise: BFGS relaxes the defect's forms to 0.015 eV/Å or for 150 steps, whichever comes first. Each hop is first relaxed halfway along, in up to 5 of the roomiest ways past the atoms in between. Only hops that may bear on a barrier, and a few more, get a band, by one of those ways. Another way gets one only if its middle lies below that band's top, so a lower way can be missed. A band starts with 5 to 9 images between its ends, and has springs of 1 eV/Å² and the improved tangent. FIRE moves it to 0.3 eV/Å or for 25 steps, and then, with its top image climbing and looser limits for the others, to 0.04 eV/Å or for 80 steps. A band that passes a resting place is split there. A top image that hasn't settled is then moved on its own, by BFGS. A hop is given up if its ends relax to other places, if over 0.12 eV/Å is left on its top image, or if an atom jumps over 2.2 Å between images. In a larger cell BFGS relaxes each form and saddle to 0.01 eV/Å or for 110 steps, with a saddle kept from moving along its unstable mode, or along its band if none is found. It counts as lost there if its fastest atom's distance to one of its 4 nearest neighbours changes by over 0.3 Å. Any band still running 120 minutes into the search is stopped, and so is any relaxation at 180 minutes.", "Fixed settings of the denser bands in PET-MAD: up to 12 hops that still have no saddle, and may decide the easiest path or the barrier that was asked for, get such bands from two starts, and keep the lower. Those have 7 to 35 images between their ends, whatever number the run has set, and springs of 5 eV/Å². FIRE moves them whole for up to 250 steps, and only then do their top images climb, by BFGS. They are given up 220 minutes into the search, and in this potential the search's other two limits on time are 180 minutes longer than usual.", "Fixed settings of DFT's correction of a hop: it takes up to 10 quasi-Newton steps, which start from the potential's force constants and move no atom over 0.2 Å. They end once the next is predicted to change the energy by under 0.02 eV, or 0.06 after the last that is allowed, and that change is added. A saddle whose first forces reach 0.15 eV/Å (rms) is also tested by a step off it, if any step is left. HSE06 takes its own such steps after the semilocal functional's, from that one's geometry and force constants wherever it has settled the cell.", "The values leave out spin–orbit coupling.", "The remaining notes are on the crystal's structure and ground state.", "The gap in r²SCAN+rVV10 is typically 20 to 30% too narrow, by our tests.", "With spin–orbit coupling a gap in r²SCAN+rVV10 is usually too narrow, so it needn't be nearer the real one than the gap without."], "caution": "Some of these results are doubtful; see the notes after them.", "values": {"barrier_eV": 0.62, "path_crosses_the_crystal": "in the ab plane", "hops_calculated_in_DFT": [{"between": "two Li sites", "length_Å": 3.4, "direction": "along ⟨110⟩", "saddle_above_the_lowest_form_eV": 0.62}], "neighbours_of_the_moving_ion": {"at_the_limiting_saddle": "2 Te at 2.56 Å and 2 K at 3.13 Å", "nearest_other_atom_there": "Li at 3.75 Å", "nearest_Te_there_had_they_not_moved": "2.29 Å", "nearest_Te_when_it_is_on_its_lattice_site": "4 at 2.85 Å"}, "size_correction_in_the_barrier_eV": -0.02, "by_the_learned_potential_alone": {"barrier_eV": 0.6, "energies_along_the_limiting_hop_without_size_correction_eV": [0.0, 0.11, 0.33, 0.54, 0.61, 0.55, 0.34, 0.12, 0.0], "limiting_hop_bows_by_Å": 0.0}}, "structure": {"origin_choice": 2, "cell": {"a": 4.806, "c": 7.647}, "sites": [["K", "2c", 0.25, 0.25, 0.3355], ["Li", "2a", 0.75, 0.25, 0], ["Te", "2c", 0.25, 0.25, 0.7999]], "relaxed_in": "r²SCAN+rVV10", "starting_structure": "a measured one from the Crystallography Open Database"}, "ground_state": {"method": "r²SCAN+rVV10", "program": "dft", "energy_above_hull_meV_per_atom": 0, "magnetic_order": "none"}, "notes_on_the_results": {"notes": ["For the vacancy and the saddle, DFT's energy is that of a structure which the potential relaxed and DFT didn't, since DFT's forces on it were already small.", "For comparison, r²SCAN+rVV10 by the DFT code puts the limiting saddle 0.62 eV above the same form of the vacancy, with the same correction for the cell's size, where HSE06 has 0.62. r²SCAN+rVV10's forces were already small for the vacancy and the saddle, which it left as the potential had relaxed them.", "On the vacancy and the saddle as the potential had relaxed them, HSE06 found forces of 0.03 and 0.03 eV/Å (rms), for which the change from relaxing, under 0.02 eV, was only estimated.", "Of 2 candidate hops, the potential has a finished band for 1. Those with no finished band include one of 4.81 Å along a, whose roughly relaxed middle lies at 1.66 eV.", "In the supercell the potential has 0.61 eV for the saddle that limits its own easiest path, and on the same structures, with no atom moved, a second potential, PET-OMat, has 0.64 eV.", "The remaining notes are on the crystal's structure and ground state.", "Learned potentials relaxed some other structures of this formula and put them higher, and DFT didn't calculate them, so one may still be lower."]}, "run_times": {"this_property": ["HSE06 single point, 3 runs: from 6 s (6 atoms, 18 k-points) to 38 s (47 atoms, 1 k-point, charged cell) on 16 vCPUs (AMD EPYC), summing to 82 s.", "r²SCAN+rVV10 single point, 3 runs: from 5 s (6 atoms, 18 k-points) to 19 s (47 atoms, 1 k-point, charged cell) on 4 vCPUs (AMD EPYC), summing to 43 s.", "The learned potential PET-MAD, relaxations and nudged elastic bands for a vacancy's hops, then single points of the smaller cell in PET-OMat (47 atoms, at least 1 path, minima and saddles relaxed again with 287 atoms): 69 s on 16 vCPUs (AMD EPYC).", "The learned potential PET-MAD, finite-difference Hessian to precondition DFT's steps, 2 runs (47 atoms): 40 to 41 s each on 4 vCPUs (AMD EPYC).", "Together these used 49 vCPU-minutes."]}}